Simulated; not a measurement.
{"formula": "ZnInGaTe2Se2", "space_group": "P1", "property": "second-order optical susceptibility", "method": {"name": "r²SCAN perturbation theory to third order, for the electrons at low frequency with the ions held, on the structure from r²SCAN+rVV10", "program": "The DFT code, with our own scripts for the figures over directions", "known_error": "In our tests on 17 crystals with gaps over 1.5 eV in r²SCAN, a main entry was typically 15% from the one measured with infrared light and at worst 3 times it, in NaNO₂, and small entries were far rougher."}, "notes": ["The response has local fields but no excitons, and keeps r²SCAN's own gap, which is about 1.6 eV on its k-mesh, though a mesh can miss the band edges.", "d is half of χ⁽²⁾, in Voigt's notation with x along a, y along b and z normal to both. Symmetry, and Kleinman's at low frequency, gives the entries that aren't listed, and all change sign in the inverted crystal.", "A powder's d is Kurtz and Perry's root mean square over orientations, which ignores phase matching. The largest d is a size, without its sign.", "The values leave out spin–orbit coupling.", "The remaining notes are on the crystal's structure and ground state.", "The gap in r²SCAN+rVV10 is typically 20 to 30% too narrow, by our tests.", "With spin–orbit coupling a gap in r²SCAN+rVV10 is usually too narrow, so it needn't be nearer the real one than the gap without."], "values": {"powder_d_pm_per_V": 52.3, "largest_d_with_pump_and_harmonic_polarised_alike_pm_per_V": 80.2, "light_polarised_for_that_d": "at θ = 54° from z and φ = −48° from x", "d_pm_per_V": {"d14": 60.8, "d12": -10.5, "d23": 7.87, "d16": -6.67, "d22": 5.96, "d11": 5.08, "d33": -3.13, "d31": -3.0, "d13": -1.14, "d32": 0.72}, "refractive_indices_for_light_polarised": {"at θ = 82° from z and φ = 4° from x": 2.757, "at θ = 55° from z and φ = 100° from x": 2.766, "at θ = 36° from z and φ = −97° from x": 2.857}, "miller_ratio_pm_per_V": 0.166}, "structure": {"cell": {"a": 5.882, "b": 5.954, "c": 7.055, "alpha": 113.91, "beta": 114.61, "gamma": 89.97}, "sites": [["Zn", "1a", 0, 0, 0], ["In", "1a", 0.5017, 0.4669, 0.0059], ["Ga", "1a", 0.7282, 0.2311, 0.5031], ["Te", "1a", 0.1091, 0.6143, 0.7198], ["Te", "1a", 0.9141, 0.8721, 0.2844], ["Se", "1a", 0.364, 0.3589, 0.2714], ["Se", "1a", 0.6174, 0.0844, 0.7354]], "relaxed_in": "r²SCAN+rVV10", "starting_structure": "a calculated one from the Open Quantum Materials Database"}, "ground_state": {"method": "r²SCAN+rVV10", "program": "dft", "energy_above_hull_meV_per_atom": 28, "magnetic_order": "none"}, "notes_on_the_results": {"notes": ["Miller's ratio is the powder's d over the cube of the mean linear susceptibility. The run bounds its own numerical error at 0.02 pm/V in an entry of d."]}, "run_times": {"this_property": ["r²SCAN DFPT Raman tensors and χ⁽²⁾ with their ground state (7 atoms, 4×4×4 k-mesh, 448-point k-mesh for the density and further k-points of its own for the field's response): 31 min on 16 vCPUs (Intel Xeon)."]}}